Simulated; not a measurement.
{"formula": "TiAs2O7", "space_group": "C2/c", "property": "quasiparticle band gap", "method": {"name": "G₀W₀ from r²SCAN with the DFT code's correction for the incomplete basis, without phonons or spin–orbit coupling, but for the values that name the coupling", "program": "The DFT code, with the basis correction from", "known_error": "In our tests on 28 compounds of Ti, V or Cr, G₀W₀ from r²SCAN with the basis correction and the self-energy's diagonal alone missed 9 measured band gaps by 0.3 eV on average (by 6% in the median) and by 0.9 at worst, and was too wide in 7 and too narrow in 2. It lay from 0.27 eV below to 2.61 eV above the 19 measured optical gaps, which excitons can lower, and differed from them by 32% in the median. Spin–orbit coupling was included in 24 of those tests."}, "notes": ["For the gap with spin–orbit coupling, each band edge is moved as the coupling moves it in r²SCAN.", "Excitons absorb light below this gap: by some tens of meV in a covalent semiconductor, by up to several tenths of an eV in an oxide, and by 1 to 4 eV where molecular ions or separate groups, such as NO₂⁻ or VO₄³⁻, hold them.", "Coordinates of k are in the reciprocal axes of the conventional cell."], "structure": {"cell": {"a": 6.903, "b": 7.973, "c": 9.459, "beta": 103.96}, "sites": [["Ti", "4a", 0, 0, 0], ["As", "8f", 0.1945, 0.3664, 0.1988], ["O", "4e", 0, 0.4716, 0.25], ["O", "8f", 0.1059, 0.1817, 0.13], ["O", "8f", 0.1296, 0.1607, 0.6466], ["O", "8f", 0.2408, 0.0086, 0.9228]], "relaxed_in": "r²SCAN", "starting_structure": "a measured one from the Crystallography Open Database"}, "values": {"band_gap_eV": 5.06, "gap_type": "indirect", "valence_top_at": "Γ", "conduction_bottom_at": "zone-boundary point k = (0, 1, 0)", "least_direct_gap_eV": 5.21, "least_direct_gap_at": "Γ", "numerical_error_eV": 0.25, "quasiparticle_weight_at_valence_top": 0.74, "quasiparticle_weight_at_conduction_bottom": 0.74, "gap_between_the_same_states_in_r²SCAN_eV": 3.29, "gap_between_the_same_states_with_bare_exchange_eV": 16.1, "band_gap_with_spin_orbit_eV": 5.06, "least_direct_gap_with_spin_orbit_eV": 5.2}, "ground_state": {"method": "r²SCAN", "program": "dft", "energy_above_hull_meV_per_atom": 0, "band_gap_eV": 3.28, "magnetic_order": "none"}, "notes_on_the_results": {"notes": ["On 32 k-points, with the screening and the empty bands cut off at 100 eV, G₀W₀'s gap is an unconverged 5.14 eV between the final edge states. Extrapolating the mesh, from 12 and 32 points, changes that by 0.00 eV. The DFT code's own correction for the incomplete basis, taken from two further runs on that finer mesh, one without it and one with it and with the program's own choice of bands and screening cutoff, changes it by −0.08 eV. The numerical error is about ±0.25 eV, mostly from the basis. The basis's share of that error isn't measured for this crystal, but is taken as 40% of the correction, and at least 0.25 eV.", "The compact d levels of Ti converge very slowly with the basis in GW, so where they form a band edge, the gap rests on the DFT code's correction for that basis, and may be off by a few tenths of an eV. Its accuracy isn't established for Ti, where the error may be larger.", "Spin–orbit coupling changes r²SCAN's gap by under 0.02 eV.", "As is usual, this G₀W₀ takes only the self-energy's diagonal, and linearises the quasiparticle equation. The weights Z are from the runs without the basis correction.", "The DFT code gives the quasiparticle levels and their correction for the basis, and our own scripts extrapolate them in k-points and interpolate them onto a denser mesh of k-points."]}, "run_times": {"this_property": ["G₀W₀@r²SCAN quasiparticle energies with their ground state (20 atoms, 12 k-points, 658 bands, 100 eV screening cutoff): 49 s on 4 vCPUs (Intel Xeon).", "G₀W₀@r²SCAN quasiparticle energies with their ground state (20 atoms, 32 k-points, 658 bands, 100 eV screening cutoff): 55 s on 16 vCPUs (Intel Xeon).", "r²SCAN single point with band energies, 2 runs (20 atoms, 45 k-points): 14 s (bands at 2 k-points) and 16 s (bands at 11 k-points) on 4 vCPUs (Intel Xeon).", "G₀W₀@r²SCAN quasiparticle energies without the basis correction, with their ground state (20 atoms, 32 k-points, 658 bands, 100 eV screening cutoff): 2.7 min on 4 vCPUs (Intel Xeon).", "G₀W₀@r²SCAN quasiparticle energies with the basis correction, with their ground state (20 atoms, 32 k-points, 442 bands, 100 eV screening cutoff): 2.3 min on 4 vCPUs (Intel Xeon).", "r²SCAN+SOC single point with band energies (20 atoms, 45 k-points, with a search for the band edges over many further k-points): 29 s on 16 vCPUs (Intel Xeon).", "Together these used 48 vCPU-minutes."]}}